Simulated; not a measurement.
{"formula": "WMoO6", "space_group": "R3m", "property": "infrared spectrum", "method": {"name": "r²SCAN, from the harmonic vibrations at Γ and the Born charges", "program": "our DFT code", "known_error": "In our tests of r²SCAN on 200 measured infrared and Raman lines of 41 crystals, half of the frequencies were within 1.6% and nine in ten within 7%, soft ones worst, but no intensity was compared with a measurement."}, "notes": ["By symmetry, the optical modes are 5A1 + 7E, seen in both Raman and infrared spectra; and 2A2, seen in neither.", "Only a few kinds of bond are examined in naming a mode's motion, so it may also stretch others.", "The lines are at their harmonic, transverse frequencies, and a negative one is imaginary. Stability away from Γ wasn't calculated. Intensities are areas, averaged over directions and for a mole of the formula as it's written. A relative one has the largest as 100, and is null where symmetry forbids the line. Brackets give the direction of the field that is absorbed. Only the main shares of the kinetic energy are given.", "The values leave out spin–orbit coupling.", "The remaining notes are on the crystal's structure and ground state.", "The gap in r²SCAN is typically 20 to 30% too narrow, by our tests."], "caution": "Some of these results are doubtful; see the notes after them.", "values": {"infrared_active_lines": 12, "strongest_line_cm-1": null, "as_calculated_for_the_unstable_structure": {"strongest_line_cm-1": 674, "its_intensity_km_per_mol": 10139, "total_intensity_km_per_mol": 17622, "highest_polar_longitudinal_frequency_cm-1": 1062, "lines": [{"frequency_cm-1": -50, "symmetry": "A2", "relative_intensity": null, "raman_active": false, "kinetic_energy": "O 100%"}, {"frequency_cm-1": -49, "symmetry": "E (⊥ c)", "relative_intensity": 0, "raman_active": true, "kinetic_energy": "O 90%"}, {"frequency_cm-1": 227, "symmetry": "A2", "relative_intensity": null, "raman_active": false, "kinetic_energy": "O 100%"}, {"frequency_cm-1": 239, "symmetry": "E (⊥ c)", "relative_intensity": 4, "raman_active": true, "kinetic_energy": "W 38%, O 37%, Mo 25%"}, {"frequency_cm-1": 288, "symmetry": "E (⊥ c)", "relative_intensity": 2, "raman_active": true, "kinetic_energy": "O 95%"}, {"frequency_cm-1": 299, "symmetry": "A1 (∥ c)", "relative_intensity": 6, "raman_active": true, "kinetic_energy": "O 53%, W 42%"}, {"frequency_cm-1": 314, "symmetry": "E (⊥ c)", "relative_intensity": 30, "raman_active": true, "kinetic_energy": "O 73%, Mo 25%"}, {"frequency_cm-1": 340, "symmetry": "A1 (∥ c)", "relative_intensity": 5, "raman_active": true, "kinetic_energy": "Mo 67%, O 26%"}, {"frequency_cm-1": 428, "symmetry": "E (⊥ c)", "relative_intensity": 0, "raman_active": true, "kinetic_energy": "O 99%"}, {"frequency_cm-1": 437, "symmetry": "A1 (∥ c)", "relative_intensity": 0, "raman_active": true, "kinetic_energy": "O 100%"}, {"frequency_cm-1": 674, "symmetry": "E (⊥ c)", "relative_intensity": 100, "raman_active": true, "kinetic_energy": "O 95%", "motion": "stretches Mo–O and W–O"}, {"frequency_cm-1": 793, "symmetry": "A1 (∥ c)", "relative_intensity": 26, "raman_active": true, "kinetic_energy": "O 97%", "motion": "stretches Mo–O and W–O"}, {"frequency_cm-1": 812, "symmetry": "E (⊥ c)", "relative_intensity": 0, "raman_active": true, "kinetic_energy": "O 86%", "motion": "stretches W–O and Mo–O"}, {"frequency_cm-1": 1060, "symmetry": "A1 (∥ c)", "relative_intensity": 0, "raman_active": true, "kinetic_energy": "O 99%", "motion": "stretches W–O and Mo–O"}]}}, "structure": {"cell": {"a": 5.403, "c": 13.37}, "sites": [["W", "3a", 0, 0, 0], ["Mo", "3a", 0, 0, 0.4995], ["O", "9b", 0.1656, 0.8344, 0.6045], ["O", "9b", 0.1663, 0.8337, 0.1048]], "relaxed_in": "r²SCAN", "starting_structure": "a calculated one from the Alexandria database"}, "ground_state": {"method": "r²SCAN", "program": "our DFT code", "energy_above_hull_meV_per_atom": 23, "magnetic_order": "none"}, "repeats": [{"of": "the infrared spectrum", "report": ["Where the record gives no value, any figure that this repeat has for it isn't a value either.", "The force constants were calculated again, by displacements in VASP with r²SCAN, on the first calculation's structure, with no atom relaxed again. The highest mode lies at 1066 cm⁻¹. The lowest lies at 54i."]}], "notes_on_the_results": {"notes": ["No line or strength counts as a value, since the structure is unstable.", "The Born charges, as means over directions and each element's atoms, are 8.34 for W, 8.07 for Mo and −2.74 for O. A line's dipole needn't follow from the mean Born charges, since their principal values run from −6.16 to −1.00 for O.", "An imaginary frequency means that in r²SCAN the crystal would distort along that vibration. Moving the atoms along the vibration at 50i cm⁻¹ would lower the space group to R3.", "The remaining notes are on the crystal's structure and ground state.", "Another structure of this formula, one from our own calculations in space group Pmn2_1, lies 19 meV per atom below the crystal."]}, "run_times": {"this_property": ["Our DFT code, r²SCAN DFPT Γ-point phonons, permittivity and Born charges with their ground state (8 atoms, 5×5×5 k-mesh, further k-points of its own for the field's response): 17 s on 16 vCPUs (AMD EPYC)."]}}